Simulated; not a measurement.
{"fragment": "SiN(C(CH3)(NCH3))(CH3)", "formula": "SiC4H9N2", "face": "Ni(111)", "about": "Part of a network of reactions for the thermal atomic layer deposition of Ni on itself. The slab was cut from the crystal at rev-vdW-DF2's lattice (a = 3.497 Å), and is 6.1 Å thick, with its lowest 50% of atoms held. It's a magnet in rev-vdW-DF2, with up to 0.7 μB on an atom, and the learned potentials that proposed its structures take no spin. In rev-vdW-DF2's tests of this slab with Cl, CO and an adatom, a finer k-mesh than the energies' moved an energy of adsorption by up to 0.01 eV (0.8%), a wider cell (where the site was the same) by 0.007 eV (0.4%), and more held layers by 0.01 eV (0.6%), where the percentages are of those energies' mean size. r²SCAN+rVV10 makes the clean slab a stronger magnet than rev-vdW-DF2 does (0.81 μB an atom against 0.65), and can stand apart on it: counted from CH₄ and H₂, it puts a C atom 0.48 eV higher, against at most 0.13 on the pure metals without spin.", "method": "Plane-wave PAW DFT. rev-vdW-DF2 made the structures and vibrations, from starts that learned potentials proposed, and r²SCAN+rVV10, optB88-vdW and RPBE are single points on those structures. optB88-vdW is close kin to rev-vdW-DF2, so their agreement shows little, and RPBE has no dispersion, so it binds large fragments too weakly. A star marks what is adsorbed. Each fragment is alone in its cell on a clean face, where a film that grows is crowded and rough. Energies are electronic, with no zero-point energy unless they say so. The slab is Ni64, with its lowest 32 atoms held, in a cell of 0.85 nm² by 25 Å, with a dipole correction. Its k-mesh is 2×2 shifted for structures and 3×3 shifted for energies, which are extrapolated from a Gaussian smearing of 0.2 eV. Each energy had a search for lower electronic states. rev-vdW-DF2's also tested for a magnet, and the other methods have spin only where it found one. Free molecules and solids were relaxed in rev-vdW-DF2 too, in cells and meshes of their own, and each method has one cutoff for them and the slab. Atoms count as bonded within 1.22 times the sum of their covalent radii plus 0.1 Å, and hollows of different stacking aren't told apart. Wavenumbers are with the slab held still, so by the reduced mass the stretch of a bond to one of its atoms is too low, by up to about half where that atom is much the lighter.", "search": "The learned potential PET-MAD relaxed 112 starts, which were made by docking it at random sites. It then tried 96 changes to the lowest. Another learned potential relaxed 144 more starts. DFT relaxed 5 of the proposed structures.", "known_errors": ["Against 9 binding energies of H, O and small molecules on Ru, Rh and Ir, derived from measurements, the mean absolute error was 0.33 eV (29% of the mean size) in rev-vdW-DF2, 0.49 (43%) in r²SCAN+rVV10, 0.33 (29%) in optB88-vdW and 0.29 (25%) in RPBE. In rev-vdW-DF2, all of them were too strong. RPBE's error is mostly that of NH₃ and two alkanes, which it binds too weakly or not at all. In rev-vdW-DF2, 7 differences between them of over 0.2 eV (0.61 on average) were 25% off, and 100% had the right sign. So rev-vdW-DF2 missed our pass mark (0.2 eV and 25%, with differences under 50% off and 85% right in sign). Trends between faces are barely tested. No measured case had a halogen, a precursor or a large ligand, or was on Mo or a compound.", "A random 75 early fragments were searched again, about three times as hard and from another seed. In rev-vdW-DF2 that found a state over 0.1 eV lower (3% of a mean formation energy) in 6 of them, by at most 0.8 eV. The larger ones among them had had about 50 to 65 starts on PET-MAD, where later ones have 112."], "first_starts_that_became_something_else_on_PET-MAD": {"[CH3][N]1[Si]2[N]([CH3])[C]12[CH3]*": 4, "cyclo[C(CH3)N(CH3)SiN(CH3)]*": 2, "Me-amd* + Si*": 1}, "formation_energy_eV": {"reaction": "4 CH4(g) + 2 NH3(g) + SiH4(g) → SiN(C(CH3)(NCH3))(CH3)* + 8.5 H2(g)", "rev-vdW-DF2": 2.22, "r²SCAN+rVV10": 2.79, "optB88-vdW": 2.17, "RPBE": 4.38, "range": "2.21 eV, 76% of their mean size (0.62 eV without RPBE)", "signs": "agree"}, "in_rev-vdW-DF2": {"bonded": "N to 1 Ni; Si to 4 Ni", "bonds_to_the_slab_Å": {"N5–Ni(s)": [1.99], "Si16–Ni(s)": [2.13, 2.13, 2.25, 2.56]}, "own_bonds_Å": {"C1–N5": 1.47, "N5–C6": 1.32, "C6–C7": 1.5, "C6–N11": 1.37, "N11–C12": 1.46, "N11–Si16": 1.76}, "bader_charge_e": 0.58, "bader_charges_e": {"C1": 0.31, "N5": -1.08, "C6": 1.01, "C7": 0.02, "N11": -1.45, "C12": 0.34, "Si16": 1.27}, "work_function_eV": {"clean": 5.33, "with_it": 3.21}, "d_band_centre_of_the_bonded_atoms_when_clean_eV": -1.46, "moment_of_the_cell_μB": {"clean": 41.45, "with_it": 39.86}, "largest_move_of_a_slab_atom_Å": 0.57, "wavenumbers_cm-1": "40 52 54 83 120 154 173 192 207 254 255 271 315 347 405 499 535 564 689 845 973 1002 1022 1068 1097 1097 1137 1185 1332 1352 1380 1407 1412 1423 1435 1444 1452 1461 1519 2873 2922 2930 2958 2960 2983 3000 3005 3078", "poses_and_their_eV_above_it_on_the_structures_mesh": [["N to 1 Ni; Si to 4 Ni", 0.0], ["N to 1 Ni (×2); Si to 3 Ni", 0.26], ["N to 2 Ni; C to 1 Ni; N to 1 Ni; Si to 3 Ni", 0.26], ["N to 2 Ni; C to 1 Ni; Si to 4 Ni", 0.52]], "structure_Å": "C1 0.00 0.00 2.95; H2 -0.52 0.40 2.06; H3 0.22 0.85 3.62; H4 -0.70 -0.69 3.45; N5 1.22 -0.69 2.52; C6 1.99 -1.14 3.49; C7 1.62 -0.95 4.93; H8 0.60 -1.33 5.11; H9 2.31 -1.46 5.61; H10 1.61 0.12 5.19; N11 3.16 -1.79 3.19; C12 4.08 -2.28 4.22; H13 4.95 -2.73 3.71; H14 4.45 -1.47 4.86; H15 3.62 -3.06 4.84; Si16 3.58 -2.04 1.50; Ni(s) 1.52 -0.85 0.56; Ni(s) 3.96 -0.66 -0.08; Ni(s) 5.12 -2.93 0.12; Ni(s) 2.57 -3.05 -0.08"}, "run_times": ["a search for a fragment's poses with the learned potential PET-MAD (80 atoms): 753 s on 16 vCPUs (AMD EPYC).", "relaxations with a learned potential, and not DFT (80 atoms): 28 s on one shared H100.", "rev-vdW-DF2 relaxation of a slab, 6 runs (64 to 80 atoms): 78 to 737 s each on 16 vCPUs (AMD EPYC, Intel Xeon).", "rev-vdW-DF2 single point on a slab, with a search for lower electronic states, 3 runs (64 to 80 atoms): 123 to 237 s each on 16 vCPUs (AMD EPYC).", "r²SCAN+rVV10 single point on a slab, with a search for lower electronic states, 2 runs (64 to 80 atoms): 859 to 1,413 s each on 16 vCPUs (AMD EPYC, Intel Xeon).", "optB88-vdW single point on a slab, with a search for lower electronic states, 2 runs (64 to 80 atoms): 463 to 686 s each on 16 vCPUs (Intel Xeon).", "RPBE single point on a slab, with a search for lower electronic states, 2 runs (64 to 80 atoms): 187 to 414 s each on 16 vCPUs (Intel Xeon).", "rev-vdW-DF2 force constants of an adsorbate by finite differences in the DFT code, 3 runs (80 atoms): 2,077 to 2,497 s each on 16 vCPUs (Intel Xeon)."]}